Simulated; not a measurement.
{"formula": "Cs3GaS3", "space_group": "C2/m", "property": "Bader charges", "method": {"name": "r²SCAN+rVV10, with Bader's analysis of the density", "program": "our DFT code", "known_error": "In our tests on over 100 crystals, our DFT code's and VASP's mean charges of an element differed by 0.01 e in the median, and by about 0.3 e at most, in perchlorates, where our DFT code's match a calculation with all the electrons."}, "notes": ["Sites are numbered by element in the order of the structure's list, and are given only where an element's atoms differ by 0.05 e or more.", "A Bader charge is not an oxidation state: in a salt it's usually smaller, and in an alloy it also counts how the atoms share the space.", "Our own script averages the atoms' charges, and gives any maximum of the density on a bond between two like atoms of a non-metal or metalloid to those atoms.", "The remaining notes are on the crystal's structure and ground state.", "The gap in r²SCAN+rVV10 is typically 20 to 30% too narrow, by our tests."], "structure": {"cell": {"a": 9.095, "b": 13.268, "c": 8.226, "beta": 105.31}, "sites": [["Cs", "4g", 0, 0.175, 0], ["Cs", "4h", 0, 0.2643, 0.5], ["Cs", "4i", 0.3847, 0, 0.1536], ["Ga", "4i", 0.159, 0, 0.6518], ["S", "4i", 0.1027, 0, 0.3556], ["S", "8j", 0.218, 0.3611, 0.2245]], "relaxed_in": "r²SCAN+rVV10", "starting_structure": "a calculated one, made by putting other elements into a structure from the Materials Project or the Crystallography Open Database and relaxing it with the learned potential PET-OMat"}, "values": {"mean_charges_e": {"Cs": 0.79, "Ga": 1.27, "S": -1.21}, "charges_of_unlike_sites_e": {"S1": -1.16, "S2": -1.24}, "mean_basin_volumes_Å3": {"Cs": 38.7, "Ga": 13.0, "S": 36.2}}, "ground_state": {"method": "r²SCAN+rVV10", "program": "our DFT code", "energy_above_hull_meV_per_atom": 0, "magnetic_order": "none"}, "run_times": {"this_property": ["Our DFT code, r²SCAN+rVV10 single point with Bader charges (14 atoms, 84 k-points): 20 s on 16 vCPUs (Intel Xeon)."]}}